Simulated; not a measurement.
{"formula": "MgAg6Al3", "space_group": "P2_1/m", "property": "plasma frequency and Fermi velocity", "method": {"name": "r²SCAN", "program": "The DFT code and BoltzTraP2 26.3.1", "known_error": "In our tests on 28 metals, its plasma frequencies missed the measured ones by 13% in the median and were mostly too high, most of all in the magnets Fe and FeSn, at 1.7 and 2.6 times the measured."}, "notes": ["BoltzTraP2 interpolated the bands from 9724 irreducible k-points. The sums over the Fermi surface are at 300 K, without spin–orbit coupling. The plasma frequency is Drude's, unscreened. All electrons are taken to have one mean free path λ, which isn't calculated. Correlations that make electrons heavier are left out."], "values": {"plasma_frequency_eV": 6.11, "rms_fermi_velocity_1e5_m_per_s": 10.4, "resistivity_times_mean_free_path_1e-16_ohm_m2": 14.3, "lowest_plasma_frequency_eV": 5.23, "highest_plasma_frequency_eV": 6.65, "resistivity_times_mean_free_path_along_best_axis_1e-16_ohm_m2": 12.7, "resistivity_times_mean_free_path_along_worst_axis_1e-16_ohm_m2": 17.9}, "structure": {"cell": {"a": 8.533, "b": 4.263, "c": 9.221, "beta": 96.05}, "sites": [["Mg", "2e", 0.06, 0.25, 0.3959], ["Ag", "2e", 0.1565, 0.25, 0.7115], ["Ag", "2e", 0.3769, 0.25, 0.3048], ["Ag", "2e", 0.5331, 0.25, 0.8997], ["Ag", "2e", 0.7372, 0.25, 0.4836], ["Ag", "2e", 0.8374, 0.25, 0.7897], ["Ag", "2e", 0.948, 0.25, 0.0935], ["Al", "2e", 0.2462, 0.25, 0.0156], ["Al", "2e", 0.4465, 0.25, 0.6022], ["Al", "2e", 0.6612, 0.25, 0.1879]], "relaxed_in": "r²SCAN", "starting_structure": "a calculated one from the Alexandria database"}, "ground_state": {"method": "r²SCAN", "program": "dft", "energy_above_hull_meV_per_atom": 27, "magnetic_order": "none"}, "notes_on_the_results": {"notes": ["The plasma frequency is 6.65 eV at 18° from the normal to the bc plane, 6.34 along b and 5.23 at 18° from c, with a root mean square of 6.11. On their own k-mesh, these sums have 0.22 states per eV and atom at the Fermi level.", "The resistivity times λ is 12.7 × 10⁻¹⁶ Ω m² at 17° from the normal to the bc plane, 13.3 along b and 17.9 at 17° from c, with a harmonic mean of 14.3."]}, "run_times": {"this_property": ["r²SCAN single point with band energies, 31 runs (20 atoms, 140 k-points): from 19 s (bands at 174 k-points) to 82 s (bands at 609 k-points) on 16 vCPUs, summing to 21 min.", "BoltzTraP2, band interpolation and Boltzmann transport, 4 runs (20 atoms, 8 bands): from 7 s (72 irreducible k-points) to 17 s (1,219 irreducible k-points) on 4 vCPUs (Intel Xeon), summing to 44 s.", "BoltzTraP2, band interpolation and Boltzmann transport, 2 runs (20 atoms, 8 bands): 38 s (3,442 irreducible k-points) and 4.1 min (9,724 irreducible k-points) on 32 vCPUs (Intel Xeon).", "Together these used 8.1 vCPU-hours."]}}